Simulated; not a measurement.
{"formula": "Gd3MgPdCd2Ga2", "space_group": "Amm2", "property": "relaxed structure and formation energy", "method": {"name": "r²SCAN", "program": "dft", "known_error": "On alloys and other crystals with few anions or none in our tests, it missed measured formation enthalpies by 0.05 eV per atom and volumes by 1.5% on average. Its competing phases and elements may have used any of our builds. Put on one zero, their energies agreed within 0.13 meV per atom in nine of ten, but about one magnetic run in fifty ended in another state."}, "notes": ["A learned potential took the relaxation's first steps, and DFT finished it. No distortion of lower symmetry was looked for, except any that an order of spins or orbitals brings, so the crystal may be unstable against one.", "The hull is built from a list of measured and predicted phases of these elements, in the same method. Most of those were relaxed by a learned potential and then loosely by DFT, which in a few left the potential's cell as it was.", "In our tests the cohesive energies of 22 transition metals missed by 0.4 eV per atom on average, and a compound carries its elements' errors in proportion.", "The states at the Fermi level are averaged over about 0.1 eV.", "A label such as Gd1 counts that element's sites, in the structure's order.", "Our list of phases has no other structure of this formula, so none was compared.", "r²SCAN can choose the wrong magnetic order in a metal."], "caution": "Some of these results are doubtful; see the notes after them.", "structure": {"cell": {"a": 4.382, "b": 12.706, "c": 7.257}, "sites": [["Gd", "2a", 0, 0, 0], ["Gd", "4d", 0, 0.2081, 0.3877], ["Mg", "2b", 0.5, 0, 0.3613], ["Pd", "2a", 0, 0, 0.5888], ["Cd", "4e", 0.5, 0.124, 0.7141], ["Ga", "4e", 0.5, 0.1633, 0.0961]], "relaxed_in": "r²SCAN", "before_relaxation": {"source": "a calculated one from the Open Quantum Materials Database", "space_group": "Amm2", "cell": {"a": 4.358, "b": 12.792, "c": 7.335}, "sites": [["Gd", "2a", 0, 0, 0], ["Gd", "4d", 0, 0.207, 0.3856], ["Mg", "2b", 0.5, 0, 0.3581], ["Pd", "2a", 0, 0, 0.582], ["Cd", "4e", 0.5, 0.124, 0.7138], ["Ga", "4e", 0.5, 0.1635, 0.0949]]}}, "values": {"formation_energy_eV_per_atom": -0.608, "energy_above_hull_meV_per_atom": 0, "cohesive_energy_eV_per_atom": 3.46, "band_gap_eV": 0.0, "states_at_fermi_level_per_eV_per_atom": 0.51, "unenhanced_sommerfeld_coefficient_mJ_per_K2_per_mol_of_atoms": 1.19, "density_g_per_cm3": 7.95, "volume_Å3_per_atom": 22.44, "magnetic_order": "ferromagnetic", "kind_of_order_is_decided_in_this_method": false, "net_moment_μB_per_formula_unit": 22.4, "dimensions_of_bonding": 3, "is_polar": true, "nearest_neighbours_Å": {"Mg–Pd": 2.74, "Cd–Ga": 2.82, "Gd–Pd": 2.98}, "neighbours": {"Gd1": "1 Pd at 2.98 Å, 4 Ga at 3.10 Å, 4 Cd at 3.40 Å, 2 Mg at 3.42 Å and 4 Gd (2 at 3.80 and 2 at 3.86 Å)", "Gd2": "1 Pd at 3.02 Å, 4 Ga (2 at 3.10 and 2 at 3.12 Å), 4 Cd (2 at 3.31 and 2 at 3.40 Å), 2 Mg at 3.44 Å and 4 Gd (2 at 3.78, 1 at 3.80 and 1 at 3.86 Å)", "Mg": "2 Pd at 2.74 Å, 2 Ga at 2.83 Å, 2 Cd at 3.01 Å and 6 Gd (2 at 3.42 and 4 at 3.44 Å)", "Pd": "2 Mg at 2.74 Å, 4 Cd at 2.85 Å and 3 Gd (1 at 2.98 and 2 at 3.02 Å)", "Cd": "2 Ga at 2.82 and 2.84 Å, 2 Pd at 2.85 Å, 1 Mg at 3.01 Å, 1 Cd at 3.15 Å and 6 Gd (2 at 3.31 and 4 at 3.40 Å)", "Ga": "2 Cd at 2.82 and 2.84 Å, 1 Mg at 2.83 Å and 6 Gd (4 at 3.10 and 2 at 3.12 Å)"}, "lowest_mixture_of_other_formulas": [{"formula": "GdMgCd2", "space_group": "Fm-3m", "share_of_atoms": 0.444, "formation_energy_eV_per_atom": -0.332, "structure_is_from": "the Materials Project"}, {"formula": "GdPdGa", "space_group": "Pnma", "share_of_atoms": 0.333, "formation_energy_eV_per_atom": -0.89, "structure_is_by_analogy": true}, {"formula": "GdGa", "space_group": "Cmcm", "share_of_atoms": 0.222, "formation_energy_eV_per_atom": -0.704, "structure_is_from": "the Materials Project"}], "energy_above_that_mixture_meV_per_atom": -7}, "notes_on_the_results": {"notes": ["The formation energy is relative to ferromagnetic hcp Gd, hcp Mg, fcc Pd (ferromagnetic in r²SCAN, unlike the real metal; the moments lower that metal by about 10 meV per Pd atom), hcp Cd and α-Ga.", "The magnetic order is undecided, since the lowest states are too close to rank with confidence."]}, "run_times": {"relaxation_and_ground_state": ["The learned potential PET-OMat, first guess at the structure, which DFT may not use (9 atoms): 10 s on 4 vCPUs (AMD EPYC).", "r²SCAN single point, 7 runs (9 atoms, spin-polarised): from 13 s (48 k-points) to 17 s (200 k-points, light settings) on 4 vCPUs (AMD EPYC), summing to 1.9 min.", "r²SCAN single point, 10 runs (spin-polarised): from 21 s (18 atoms, 75 k-points, light settings) to 1.8 min (9 atoms, 480 k-points) on 16 vCPUs (Intel Xeon), summing to 8.4 min.", "r²SCAN relaxation, 4 runs (spin-polarised): from 21 s (9 atoms, 180 k-points, 5 steps) to 94 s (18 atoms, 135 k-points, 5 steps) on 16 vCPUs, summing to 4.0 min.", "r²SCAN single point with band energies (9 atoms, 480 k-points, bands at 196 k-points, spin-polarised): 76 s on 16 vCPUs (Intel Xeon).", "Together these used 3.8 vCPU-hours."]}}